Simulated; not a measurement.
{"formula": "Fe3Sb2O4Br4", "space_group": "Cmce", "property": "electric field gradients and quadrupole couplings", "method": {"name": "r²SCAN+U+rVV10 (U = 2.5 eV on Fe)", "program": "dft", "known_error": "In our tests on 74 crystals, none a known magnet or with a U, 83 quadrupole couplings lay typically 10% from the measured ones, but small ones can be far off, and in four salts with nearly degenerate d orbitals Fe's Mössbauer splittings were mostly 1.6 to 3 times too large."}, "notes": ["The gradients are for atoms at rest. Vzz is the tensor's principal value of largest size. A coupling is the size of eQVzz/h, for the isotope's tabulated quadrupole moment Q (Stone, IAEA, INDC(NDS)-0833, 2021). A site's number counts its element's sites in the structure's order.", "Spin–orbit coupling is left out, which can move the gradients at and beside Sb. In our tests it moved some heavy elements' by next to nothing, and Bi's in Bi₂Se₃ by over half.", "The gradients are those of the magnetic state, whose order, uneven filling of the orbitals or slight distortion can give a site a gradient or an asymmetry that the structure's symmetry forbids. Where it makes a site's atoms differ, the largest is given. An NQR line leaves out the hyperfine field of that order, which would split it.", "The remaining notes are on the crystal's structure and ground state.", "In our tests on oxides, the gap in r²SCAN with a U missed measured ones by 0.5 eV on average, and was about as often too wide as too narrow.", "r²SCAN+U+rVV10 can choose the wrong magnetic order, or give one to a crystal that really has none."], "caution": "Some of these results are doubtful; see the notes after them.", "structure": {"cell": {"a": 6.302, "b": 12.322, "c": 14.526}, "sites": [["Fe", "4a", 0, 0, 0], ["Fe", "8e", 0.25, 0.012, 0.25], ["Sb", "8f", 0, 0.1144, 0.4458], ["O", "8d", 0.3052, 0, 0], ["O", "8f", 0, 0.0417, 0.3262], ["Br", "8f", 0, 0.1255, 0.8395], ["Br", "8f", 0, 0.1669, 0.122]], "relaxed_in": "r²SCAN+U+rVV10 (U = 2.5 eV on Fe)", "starting_structure": "a measured one from the Crystallography Open Database"}, "values": {"sites": {"Fe1": {"Vzz_1e21_V_per_m2": 5.98, "asymmetry": 0.21}, "Fe2": {"Vzz_1e21_V_per_m2": 8.04, "asymmetry": 0.4}, "Sb": {"Vzz_1e21_V_per_m2": -39.8, "asymmetry": 0.53, "isotope": "121Sb", "quadrupole_coupling_size_MHz": 522, "highest_NQR_line_MHz": 149}, "O1": {"Vzz_1e21_V_per_m2": -8.2, "asymmetry": 0.87, "isotope": "17O", "quadrupole_coupling_size_MHz": 5.08, "highest_NQR_line_MHz": 1.37}, "O2": {"Vzz_1e21_V_per_m2": -7.61, "asymmetry": 0.86, "isotope": "17O", "quadrupole_coupling_size_MHz": 4.71, "highest_NQR_line_MHz": 1.28}, "Br1": {"Vzz_1e21_V_per_m2": 7.48, "asymmetry": 0.87, "Vzz_axis": "at 37° to its shortest bond (to Fe)", "isotope": "79Br", "quadrupole_coupling_size_MHz": 55.9, "highest_NQR_line_MHz": 31.2}, "Br2": {"Vzz_1e21_V_per_m2": 7.49, "asymmetry": 0.72, "Vzz_axis": "along a", "isotope": "79Br", "quadrupole_coupling_size_MHz": 55.9, "highest_NQR_line_MHz": 30.3}}}, "ground_state": {"method": "r²SCAN+U+rVV10", "program": "dft", "energy_above_hull_meV_per_atom": 0, "magnetic_order": "antiferromagnetic"}, "notes_on_the_results": {"notes": ["By Löwdin's projections, Br1's p orbital along the axis of Vzz holds 1.82 electrons, and the two across it 1.89 each on average; Br2's p orbital along the axis of Vzz holds 1.81 electrons, and the two across it 1.88 each on average. These counts move charge from anions to cations, so they compare only between sites with like neighbours, and to about 0.03 electron. In our tests an imbalance of under 0.2 electron followed the gradient poorly.", "Where the asymmetry is near 1, Vzz's sign and axis say little.", "The remaining notes are on the crystal's structure and ground state.", "The electrons with a U may settle in several states, and this is the lowest that a search found in this cell."]}, "run_times": {"this_property": ["r²SCAN+U+rVV10 single point with electric field gradients (26 atoms, 80 k-points, spin-polarised): 2.2 min on 16 vCPUs (AMD EPYC).", "r²SCAN+U+rVV10 single point (26 atoms, 80 k-points, spin-polarised): 2.9 min on 16 vCPUs (AMD EPYC).", "Together these used 82 vCPU-minutes."]}}